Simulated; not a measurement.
{"formula": "Y2Hf2O7", "space_group": "Fd-3m", "property": "surface energy and band edges", "of": {"face": "(1 1 1)", "terminations": ["3 O, with YHf3 at 0.53 Å beneath it as cut", "3 O, with O at 0.22 Å beneath it as cut"]}, "method": {"name": "r²SCAN on a slab", "program": "dft"}, "notes": ["The cut breaks 8.4 Y–O (2.26 to 2.51 Å) and 6.3 Hf–O (2.07 Å) bonds per nm², for the two new faces together.", "The slab's two sides differ, so its energy and stress are their means, and any pair of numbers is in the order of the terminations.", "The slab is bare and stoichiometric. A learned potential (PET-OMat) chose its cut.", "The values leave out spin–orbit coupling.", "The remaining notes are on the crystal's structure and ground state.", "The gap in r²SCAN is typically 20 to 30% too narrow, by our tests."], "caution": "Some of these results are doubtful; see the notes after them.", "values": {"mean_surface_energy_J_per_m2": null, "ionisation_energy_eV": null, "electron_affinity_eV": null}, "structure": {"origin_choice": 2, "cell": {"a": 10.457}, "sites": [["Y", "16c", 0, 0, 0], ["Hf", "16d", 0.5, 0.5, 0.5], ["O", "8a", 0.125, 0.125, 0.125], ["O", "48f", 0.4117, 0.125, 0.125]], "relaxed_in": "r²SCAN", "starting_structure": "a calculated one from the Materials Project", "slab": {"atoms": 66, "thickness_A": 18.1, "surface_cell": {"a": 7.39, "b": 7.39, "gamma": 120.0}}}, "ground_state": {"method": "r²SCAN", "program": "dft", "energy_above_hull_meV_per_atom": 34, "magnetic_order": "none"}, "notes_on_the_results": {"notes": ["As cut, the slab has an electric field inside, from a polar cut or from charge that passes between its sides, and it wasn't relaxed. Another termination of this face needn't have one. Such a field tilts a slab's levels, and makes its energy depend on its thickness. So its figures are unreliable, and none is given as a value."], "on_the_method": {"known_error": "None applies, since it gives no value."}}, "run_times": {"this_property": ["The learned potential PET-OMat, first guess at the structure, which DFT may not use (22 atoms): 13 s on 4 vCPUs (AMD EPYC).", "The learned potential PET-OMat, screening and relaxations of candidate slabs, 6 runs: from 1.8 min (at most 128 atoms, 1 face) to 8.0 min (at most 128 atoms, 7 faces) on 16 vCPUs (AMD EPYC), summing to 24 min.", "r²SCAN relaxation in a fixed cell (66 atoms, 6 k-points, cell with vacuum, 8 steps): 5.4 min on 4 vCPUs (Intel Xeon 6975P-C).", "r²SCAN relaxation in a fixed cell (110 atoms, 6 k-points, cell with vacuum, 9 steps): 9 s on one H100 GPU.", "r²SCAN single point, 5 runs: from 18 s (22 atoms, 42 k-points) to 2.4 min (110 atoms, 6 k-points, cell with vacuum) on 4 vCPUs, summing to 5.5 min.", "r²SCAN single point, 5 runs: from 69 s (22 atoms, 896 k-points) to 15 min (132 atoms, 40 k-points, cell with vacuum) on 16 vCPUs (AMD EPYC), summing to 25 min.", "r²SCAN single point (176 atoms, 32 k-points, cell with vacuum): 27 s on one H100 GPU.", "r²SCAN single point with band energies, 3 runs (6 k-points, cell with vacuum): from 2.8 min (110 atoms, bands at 14 k-points) to 11 min (176 atoms, bands at 10 k-points) on 16 vCPUs (Intel Xeon), summing to 24 min.", "r²SCAN single point with band energies (22 atoms, 16 k-points, bands at 1 k-point): 11 s on 4 vCPUs (Intel Xeon).", "HSE06 single point (22 atoms, 16 k-points): 31 s on 16 vCPUs (Intel Xeon).", "r²SCAN single point, 4 runs: from 18 s (22 atoms, 36 k-points) to 73 s (66 atoms, 4 k-points, cell with vacuum) on 4 vCPUs (Intel Xeon), summing to 2.9 min.", "r²SCAN single point, 15 runs: from 16 s (66 atoms, 9 k-points, cell with vacuum) to 15 min (176 atoms, 24 k-points, cell with vacuum) on 16 vCPUs, summing to 50 min.", "r²SCAN single point (176 atoms, 30 k-points, cell with vacuum): 12 min on 32 vCPUs (Intel Xeon).", "HSE06 single point, 2 runs (cell with vacuum): 1.7 min (110 atoms, 2 k-points) and 2.6 min (66 atoms, 4 k-points) on 16 vCPUs.", "r²SCAN relaxation in a fixed cell, 4 runs (3 k-points, cell with vacuum): from 1.9 min (110 atoms, 6 steps) to 3.8 min (176 atoms, 7 steps) on 16 vCPUs, summing to 11 min.", "r²SCAN single point with band energies (22 atoms, 3×3×3 k-mesh, bands at 1 k-point): 7 s on 4 vCPUs (Intel Xeon 6975P-C).", "Together these used 45 vCPU-hours and 35 s of an H100.", "These runs were for 8 cuts of its faces together."]}}